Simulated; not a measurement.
{"property": "migration barrier of a dopant or an impurity", "host": "SiC", "host_structure": "4H", "guest": "P", "defect": "interstitial P", "charge": -1, "unpaired_electrons": 0, "choice_of_charge": "A rough first look in r²SCAN tried the charges +3, +1, 0 and −1. This one was taken as the lowest of those over part of the gap. It needn't be the stable one at a given Fermi level.", "definition": "The highest point of the lowest path that was found on which the guest can travel without end in at least one direction, counted from the defect's lowest form (a form is a relaxed local minimum), at a fixed charge and spin. As for diffusion in equilibrium, the path needn't pass through that form, though a guest that starts there has to get out of it first. The guest may take a host atom's site while that atom stays beside it (within 3.3 Å for the lowest form, unless the path has a lower one, and about 4.7 Å on the way, or 0.3 Å more in the larger cell). It leaves out the energy to form the defect, and any trapping at others.", "method": "Plane-wave PAW DFT in our DFT code, on the host's r²SCAN lattice, with the supercell fixed and all atoms free. Forms were relaxed from many starts and joined by climbing-image elastic bands, in r²SCAN at 420 eV, in 96 sites with one mean-value k-point. The search then went on from its low forms and hops in 400 sites with one mean-value k-point. In all it took 191 relaxations and 197 bands in r²SCAN. r²SCAN's barrier is from single points on the deciding structures, at 520 eV with 2×2×2 k-points. HSE06's adds to each of those the change from r²SCAN to HSE06 in the 96-site cell, where both relaxed the forms and the bands. HSE06 had no search of its own. The barrier has no spin polarisation. Single points at 420 eV, with the searches' k-points, then tested the lowest form and the highest saddle against r²SCAN's triplet and, if that lay under 2.5 eV above, against a start with opposite spins. Warnings about magnetism can come from those. A charged cell has a uniform background, and no correction, which would nearly cancel in a barrier. There is no zero-point, thermal, spin–orbit or added dispersion term.", "known_errors": "Against measured barriers of interstitials, r²SCAN missed 13 in covalent semiconductors, mostly silicon, by 0.11 eV on average (at worst 0.75 too low); 5 of H, Li and He in TiO₂, SnO₂ and In₂O₃ by 0.42 eV on average (at worst 1.15 too low); and 10 loosely measured ones, most in nitrides, by 0.43 eV on average (at worst 1.15 too low). HSE06 did about as well. None was of a halogen or in HfO₂, ZrO₂ or Al₂O₃, and a measured barrier can include trapping or be along a harder direction. The search can miss a lower form or path. A second one, with other random starts and twice the effort, moved 3 of 97 barriers by over 0.1 eV. VASP, on the same structures, came within 0.02 eV of 18 r²SCAN barriers of closed-shell defects in hosts with a gap, on average, and 0.11 at worst.", "migration_barrier_eV": {"r2SCAN": 1.35, "HSE06": 1.4}, "r2SCAN_barrier_is_for_travel": "within the (0 0 1) plane", "directions": {"about": "These are r²SCAN's as relaxed, and those by extent count from form A. Directions and planes are in the conventional cell, and stand for their equivalents, which together may span more dimensions than one path does. All but the lowest had a lighter search, and so are upper bounds.", "r2SCAN_barriers_by_extent_of_travel_eV": {"within the (0 0 1) plane": 1.36, "in all three dimensions": 1.98}, "if_it_never_rests_on_a_host_site": {"r2SCAN_barrier_eV": 0.87, "from_a_form_whose_r2SCAN_energy_is_eV": 0.49, "which_is": "P between the sites. Nearest to the guest are 1 C at 1.75 Å and 1 Si at 1.99 Å."}}, "path": {"about": "Structures and energies here are r²SCAN's as relaxed, before the final single points, and energies count from form A. A letter stands for all of a form's copies by symmetry, and a hop may be taken either way. Up to five of the lowest forms are listed, with those on the path. Other atoms than those named may lie well off their sites.", "forms": {"A": {"r2SCAN_energy_eV": 0.0, "is": "P on a site of C, with a displaced C atom 2.6 Å from it. Nearest to the guest are 4 Si at 2.12 to 2.16 Å and 1 C at 2.57 Å."}, "B": {"r2SCAN_energy_eV": 0.47, "is": "P on a site of C, with a displaced C atom 3.0 Å from it. Nearest to the guest are 4 Si at 2.13 to 2.16 Å."}, "C": {"r2SCAN_energy_eV": 0.49, "is": "P between the sites. Nearest to the guest are 1 C at 1.75 Å and 1 Si at 1.99 Å."}, "D": {"r2SCAN_energy_eV": 0.64, "is": "P between the sites, with a displaced Si atom 2.0 Å from it. Nearest to the guest are 2 C at 1.77 to 1.82 Å and 1 Si at 2.00 Å."}, "E": {"r2SCAN_energy_eV": 0.64, "is": "P on a site of C, with a displaced C atom 3.0 Å from it. Nearest to the guest are 4 Si at 2.14 to 2.15 Å."}, "F": {"r2SCAN_energy_eV": 0.71, "is": "P between the sites, with a displaced Si atom 2.0 Å from it. Nearest to the guest are 2 C at 1.78 to 1.83 Å and 1 Si at 2.00 Å."}}, "hops": [{"hop": 1, "between": ["C", "F"], "largest_moves": "P by 0.7 Å and Si by 0.6 Å", "r2SCAN_energies_along_it_eV": [0.49, 0.75, 1.36, 0.94, 0.71], "is_the_highest": true}, {"hop": 2, "between": ["F", "F"], "largest_moves": "Si by 1.0 Å", "r2SCAN_energies_along_it_eV": [0.71, 0.9, 1.31, 0.89, 0.73]}, {"hop": 3, "between": ["C", "C"], "largest_moves": "P by 1.8 Å", "r2SCAN_energies_along_it_eV": [0.49, 0.77, 1.18, 1.24, 1.05, 0.49]}, {"hop": 4, "between": ["C", "C"], "largest_moves": "C by 1.1 Å and P by 0.6 Å", "r2SCAN_energies_along_it_eV": [0.49, 0.87, 0.97, 0.91, 0.55]}], "a_sequence_of_hops_that_repeats": [1, 2, 1, 3, 4], "at_the_highest_saddle": "Nearest to the guest are 1 C at 1.78 Å, 1 Si at 2.00 Å and 1 C at 2.03 Å.", "r2SCAN_top_of_the_lowest_path_found_that_passes_through_A_as_relaxed_eV": 2.15}, "r2SCAN_as_relaxed_by_sites_in_the_supercell_eV": {"96": 1.48, "400": 1.36, "96, for the larger cell's form and saddle": 1.48}, "structures": {"about": "The cells are the host's r²SCAN ones. The atoms are those within 4.5 Å of the guest, in Å from it, as r²SCAN relaxed them. The saddle needn't lie beside the lowest form.", "space_group": "P6_3mc (186)", "conventional_cell_ang": [[3.078, 0.0, 0.0], [-1.539, 2.665, 0.0], [0.0, 0.0, 10.077]], "supercell_ang": [[15.388, 0.0, 0.0], [-7.694, 13.326, 0.0], [0.0, 0.0, 20.153]], "lowest_form": ["P 0.00 0.00 0.00", "Si 1.77 0.96 0.67", "Si -0.02 -0.03 -2.15", "Si -0.02 -2.05 0.67", "Si -1.77 1.06 0.66", "C -2.50 -0.57 -0.18", "C 1.56 0.86 2.53", "C 1.57 2.67 -0.03", "C -1.59 0.87 2.51", "C -0.02 -1.85 2.52", "C 1.56 0.86 -2.60", "C 1.56 -2.74 -0.03", "C 3.16 -0.04 -0.03", "C -1.51 2.78 -0.03", "C -1.55 0.89 -2.63", "C -0.02 -1.84 -2.59", "C -1.50 -2.91 -0.02", "C -3.30 0.70 -0.16", "Si -0.02 1.74 3.11", "Si -3.03 -0.02 -1.89", "Si -1.57 -0.93 3.09", "Si 1.53 -0.94 3.12", "Si -1.56 2.63 -1.91", "Si 1.54 2.63 -1.93", "Si 0.02 3.56 0.60", "Si 3.08 -1.82 0.60", "Si 3.08 -0.04 -1.93", "Si 1.52 -2.71 -1.93", "Si -1.57 -2.71 -1.91", "Si -3.01 -2.02 0.63", "C 0.00 3.52 2.49", "C 3.07 -1.82 2.48", "C 0.00 3.52 -2.56", "C 3.06 -1.82 -2.55", "C -3.10 -1.86 2.51", "C -3.10 -1.83 -2.59"], "highest_saddle": ["P 0.00 0.00 0.00", "C -1.74 0.01 -0.36", "Si 0.62 1.70 0.85", "C 2.01 0.06 -0.34", "Si -1.46 -1.70 0.43", "Si 1.67 -1.63 0.42", "C 0.13 -2.58 -0.23", "Si -1.45 0.17 -2.17", "Si 1.70 0.19 -2.14", "C 0.15 1.24 2.57", "C 0.13 1.11 -2.71", "Si 0.13 -0.63 2.88", "C 0.15 3.11 -0.21", "C -1.42 -1.57 2.31", "Si -2.98 1.11 0.44", "Si 0.13 -2.48 -2.11", "C 1.69 -1.55 2.31", "Si 3.22 1.16 0.47", "C -1.41 -1.60 -2.77", "Si 0.14 2.89 -2.08", "C 1.67 -1.59 -2.74", "C -2.92 1.12 2.33", "Si -1.43 2.04 3.02", "C -2.99 -2.54 -0.20", "Si 1.74 2.05 3.05", "C 3.24 -2.50 -0.19", "Si -1.42 3.82 0.44", "C -2.92 2.88 -0.20", "C 3.24 1.12 2.36", "C -2.96 1.11 -2.77", "Si -2.94 -0.67 2.95", "Si 1.74 3.86 0.44", "Si 0.14 -4.30 0.42", "C 3.25 2.92 -0.21", "Si -2.94 -2.47 -2.09", "C 3.23 1.12 -2.76", "Si 3.22 -0.66 2.95"]}, "warnings_in_any_run_including_those_set_aside": {"cutoff_below_recommended": "The cutoff of 420 eV is below the recommended 500 eV.", "neb_end_point": "The last end point has a residual force of 0.118 eV/Å, so the barrier from this end point is underestimated.", "lost_moment": "An atom or the cell lost its initial magnetic moment.", "changed_order": "The magnetic order differs from the initial order or from that of an earlier SCF run."}, "run_times": ["a first look at one charge, with several r²SCAN relaxations side by side, in our DFT code (97 atoms): 159 s on 16 vCPUs (AMD EPYC).", "a stretch of the search, which is many r²SCAN relaxations and elastic bands, in our DFT code, 6 runs (97 to 401 atoms): 1,256 to 6,912 s each on 16 vCPUs (AMD EPYC).", "r²SCAN single point, in our DFT code, 2 runs (97 atoms): 12 to 16 s each on 16 vCPUs (AMD EPYC).", "r²SCAN single point, at the higher cutoff and on the finer mesh, in our DFT code, 5 runs (401 atoms): 317 to 391 s each on 16 vCPUs (AMD EPYC).", "relaxations in r²SCAN and then in HSE06, in our DFT code (97 atoms): 55 s on 16 vCPUs (AMD EPYC).", "elastic bands in r²SCAN and then in HSE06, with their ends' relaxations, in our DFT code, 4 runs (97 atoms): 196 to 309 s each on 16 vCPUs (AMD EPYC).", "HSE06 single point, in our DFT code (97 atoms): 39 s on 16 vCPUs (AMD EPYC).", "r²SCAN single points that test a closed shell against spin-polarised states, in our DFT code (401 atoms): 689 s on 16 vCPUs (AMD EPYC).", "r²SCAN and HSE06 single points that test a closed shell against spin-polarised states, in our DFT code, 2 runs (97 atoms): 214 to 251 s each on 16 vCPUs (AMD EPYC)."]}